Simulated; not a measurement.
{"formula": "CuFeCr4Se8", "space_group": "F-43m", "property": "orbital make-up of the electronic states", "method": {"name": "r²SCAN, with Löwdin's projections of the states", "program": "our DFT code", "known_error": "In our tests on 61 crystals, our DFT code and VASP agreed within 0.05 eV on a centre and 1 point on a share nine times in ten, but another choice of orbitals often changes a share by 10 to 60% of itself, and typically moves a centre by 0.1 eV, or by 0.3 for an early metal's d and 0.7 for a metal's p."}, "notes": ["Our DFT code projects the states on free atoms' orbitals, made orthogonal by Löwdin's method, and our own script averages over energy, so counts and shares are approximate.", "A shell's centre is the mean energy of the middle 80% of its filled states, over all its element's atoms, and its marks are the means around their 10% and 90% points. Its count includes its share of the bonds, so a formally empty shell has one too.", "Energies are from the valence-band top, and states are counted down to −12 eV, or −17 for Cr 3d and Se 4p. A shell may have gaps between its marks, so its centre is a mean and needn't be a level. Weight in a distant band can pull a mark far out, and the centre too.", "The shares of the highest filled and the lowest empty state are means over any states that are degenerate with them. Those within 0.3 eV can differ, since a flatter band nearby can outweigh that state.", "The rest of the states lies in shells that aren't named, such as most elements' outer s, or in no orbital, as between the atoms. Most metals' empty p shells aren't projected on, so their neighbours' counts and shares take in part of that weight.", "These states are calculated without spin–orbit coupling, which would split Se 4p.", "The remaining notes are on the crystal's structure and ground state.", "r²SCAN's large moments can open a gap in a chalcogenide or pnictide of Fe, Co or Ni that is really a metal, as FeSe is, though a real gap may also be over twice as wide.", "r²SCAN can choose the wrong magnetic order, or give one to a crystal that really has none."], "values": {"filled_shells": {"Cu 3d": {"electrons_per_atom": 9.7, "centre_eV": -2.07, "lower_mark_eV": -3.6, "upper_mark_eV": -0.9}, "Fe 3d": {"electrons_per_atom": 6.2, "centre_eV": -4.35, "lower_mark_eV": -5.5, "upper_mark_eV": -1.4}, "Cr 3d": {"electrons_per_atom": 4.7, "centre_eV": -2.43, "lower_mark_eV": -5.0, "upper_mark_eV": -1.2}, "Se 4p": {"electrons_per_atom": 4.7, "centre_eV": -3.34, "lower_mark_eV": -5.4, "upper_mark_eV": -1.3}}, "shares_within_0.3_eV_of_the_valence_band_top_percent": {"Se 4p": 76, "Cu 3d": 14, "Cr 3d": 5, "Fe 3d": 3, "the rest": 2}, "shares_within_0.3_eV_of_the_conduction_band_bottom_percent": {"Fe 3d": 65, "Cr 3d": 15, "Se 4p": 14, "Cu 3d": 1, "the rest": 6}, "shares_of_the_highest_filled_state_percent": {"Se 4p": 82, "Cu 3d": 13, "Fe 3d": 3, "Cr 3d": 1, "the rest": 2}, "shares_of_the_lowest_empty_state_percent": {"Fe 3d": 84, "Cr 3d": 8, "Se 4p": 5, "Cu 3d": 1, "the rest": 3}, "other_spins_edge_below_the_valence_band_top_eV": 0.45, "other_spins_edge_above_the_conduction_band_bottom_eV": 0.78, "top_and_bottom_have_opposite_spins": true}, "structure": {"cell": {"a": 10.448}, "sites": [["Cu", "4a", 0, 0, 0], ["Fe", "4c", 0.25, 0.25, 0.25], ["Cr", "16e", 0.6271, 0.6271, 0.6271], ["Se", "16e", 0.3826, 0.3826, 0.3826], ["Se", "16e", 0.8671, 0.8671, 0.8671]], "relaxed_in": "r²SCAN", "starting_structure": "a calculated one from the Materials Project"}, "ground_state": {"method": "r²SCAN", "program": "our DFT code", "energy_above_hull_meV_per_atom": 0, "magnetic_order": "ferrimagnetic"}, "run_times": {"this_property": ["Our DFT code, r²SCAN single point with density of states (14 atoms, 6×6×6 k-mesh, 9×9×9 k-mesh for the density of states, spin-polarised): 54 s on 16 vCPUs (AMD EPYC)."]}}